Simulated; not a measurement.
{"formula": "CaZrV2O8", "space_group": "I-4m2", "property": "point defect", "of": {"defect": "Mo on V's site", "site": ["V", "2b", 0, 0, 0.5]}, "method": {"name": "r²SCAN supercell at one k-point, searched from several starting structures in PBEsol, relaxed in VASP, given its energies by single points in our DFT code, corrected for its size, and set against HSE06's band edges", "program": "VASP 6.6.1 for the supercells' structures, with our DFT code for their energies, our DFT code for the band edges and the permittivity, and pydefect 0.10.1 for the correction", "known_error": "Twenty donors' levels were 0.15 eV from measured ones on average, but the seven deeper than 0.1 eV were 0.4 off and the worst 1.4; formation energies were 0.5 eV off for Schottky and Frenkel pairs, nearly all in halides, and a like calculation of neutral oxygen vacancies was 0.8 eV off. All those tests but the oxygen vacancies' had VASP's energies for the supercells, and not our DFT code's. The cells weren't relaxed again in our DFT code, which would usually change the energies only slightly. A capture's relaxation and emission peak are more sensitive to that."}, "notes": ["Only the nearest neighbours are listed, so longer bonds may be left out. In such a compound of V, HSE06's gap may be too wide as well as too narrow, and the levels' depths err with it. The edges' error also passes into the formation energies of charged states, and of those with a shallow or localised carrier.", "The remaining notes are on the crystal's structure and ground state.", "In our tests on thirteen oxides of pentavalent V, the gap in r²SCAN was from 13% narrower than the measured one to 30% wider, and more often wider."], "caution": "Some of these results are doubtful; see the notes after them.", "structure": {"cell": {"a": 7.011, "c": 6.143}, "sites": [["Ca", "2a", 0, 0, 0], ["Zr", "2c", 0, 0.5, 0.25], ["V", "2b", 0, 0, 0.5], ["V", "2d", 0, 0.5, 0.75], ["O", "8i", 0.1964, 0, 0.6649], ["O", "8i", 0.3219, 0, 0.0612]], "relaxed_in": "r²SCAN", "starting_structure": "a calculated one from the Materials Project"}, "values": {"host_band_gap_eV": 3.98, "stable_charges": [1, 0], "further_charges_may_be_stable": true, "transition_levels": [{"charges": "+1/0", "above_valence_band_eV": 3.5, "below_conduction_band_eV": 0.48, "kind": "electron localised at the defect"}], "formation_energy_with_fermi_level_at_valence_band_top_eV": {"+1": -2.17, "0": 1.34}, "formation_energy_with_fermi_level_in_mid_gap_eV": -0.18, "growth_for_these_energies": {"favours_the_defect": "most", "chemical_potentials_from_elements_at_0_K_eV": {"Mo": -2.83, "V": -3.98}, "in_equilibrium_with": ["solid ZrO₂ from the Materials Project", "solid V₉O₁₇", "solid V₆O₁₃ from the Materials Project", "solid CaMoO₄ from the Materials Project"]}, "unpaired_electrons": {"+1": 0, "0": 1}, "capture_of_a_carrier": {"charge_before": 0, "captures": "hole", "zero_phonon_line_eV": 3.5, "relaxation_energy_eV": 0.99, "mean_phonon_energy_meV": 89, "huang_rhys_factor": 11.1, "classical_barrier_to_nonradiative_capture_eV": 1.61, "emission_peak_if_radiative_eV": 2.52, "emission_width_at_300_K_eV": 0.72}}, "ground_state": {"method": "r²SCAN", "program": "our DFT code", "energy_above_hull_meV_per_atom": 0, "magnetic_order": "none"}, "notes_on_the_results": {"notes": ["Charges from +1 to −1 were calculated, in a supercell of 72 atoms whose images lie 9.9 Å apart. There, at one mean-value k-point, away from Γ, VASP relaxed ten defect structures with PBEsol, and then, with r²SCAN, the best at each charge that the defect held. A relaxation stops, often at its first step in the second functional, once it is predicted to gain under 4 meV more in the first or 8 meV in the second, and that gain is counted. One that runs out of steps may have up to 50 meV left. The size correction (after Kumagai and Oba) uses a static permittivity of 13 to 21 by axis. Of two sites it is on the one that is lowest at a charge of +1, by 0.00 eV in PBEsol. Its other charges were started only there, and on another site its levels may differ.", "Aligned by the mean electrostatic potential, HSE06's valence-band top lies 0.67 eV below r²SCAN's, and its conduction-band bottom 0.45 eV above r²SCAN's, whose gap is 2.86 eV with the supercell's settings. Unless it is said below, a deep level stays put while those edges move, so its depth changes by that edge's shift.", "The formation energies and levels are from single points in our DFT code with r²SCAN, at the same k-point, on the structures that VASP relaxed: the perfect cell's and the defect's at a charge of +1, and also as the trapped electron distorts it. The elements' energies are our DFT code's too, as the chemical potentials are. The structures, the spins, the orbitals that decide which states count and the relaxation that follows a capture are VASP's. So are r²SCAN's own gap and band edges above, and the energy by which the perfect crystal traps a carrier, which therefore compares only roughly with the energies here.", "At the level (+1/0) the electron is localised on a single Mo (one with 4 O neighbours). Its energy is taken from the orbital that it fills, in the distorted cell with that orbital empty, since r²SCAN would spread it out, and moves with the conduction-band bottom from r²SCAN to HSE06. It isn't known whether the defect can turn negative, since no starting structure put a second electron into the first one's distortion.", "At a charge of +1, it has 4 O at 1.75 Å, where V had 4 O at 1.71 Å. At a charge of 0 the defect has the localised electron. 64% of its orbital is on one Mo, with 25% in all on four O nearby. The Mo's 4 bonds to O, of 1.75 Å, lengthen by 0.06 Å.", "At a charge of 0 the defect can capture a hole from the valence-band top, which frees 3.50 eV. The atoms then move, by 1.6 amu^½ Å in mass-weighted distance, and give 0.99 eV to phonons, so the emission peaks at 2.52 eV. Of that relaxation, 0.33 eV is the correction for the cell's size, mostly for the ions' polarisation beyond it. The motion and its forces are only those within the cell. By the forces that set off that motion, the phonons' mean energy is 89 meV, and so the Huang–Rhys factor is 11. That makes the band 0.70 eV wide at half its height in the cold, and 0.72 eV at 300 K. The two states' parabolas cross 1.6 eV up, which is the classical barrier to capture without light. Any error in HSE06's gap passes into these energies. Stiff modes rule the phonons' mean energy, so the Huang–Rhys factor is a lower bound. This isn't the light of a transition within Mo's own d or f shells, which wasn't calculated. The hole is taken from its band's edge, though by this method it first traps itself in this crystal, by 0.35 eV, which would lower the zero-phonon line by as much. In our tests in GaN, this method's emission peaks were 0.15 to 0.9 eV too low.", "Where Mo has a partly filled d or f shell, its levels are less sure, since r²SCAN misplaces such a shell. At a charge of −1 the extra electrons spread widely from each of the search's usual starting structures that settled in PBEsol, whose conduction band lies too low. So three distorted starting structures were relaxed again at a k-point where that band lies 0.28 eV higher. None gave a settled structure with those electrons localised in the gap. A DX centre isn't ruled out.", "O₂ is taken as no richer than at 1000 K and 1 bar, and all else is at 0 K. With the Fermi level less than 2.17 eV above the valence-band top its energy is below zero, so it would form until it had pushed the Fermi level back."]}, "run_times": {"this_property": ["Our DFT code, r²SCAN single point, 4 runs: from 4 s (12 atoms, 4×4×4 k-mesh) to 57 s (72 atoms, 1 k-point, charged cell) on 4 vCPUs, summing to 1.9 min.", "Our DFT code, HSE06 single point with band energies (12 atoms, 4×4×4 k-mesh, bands at 1 k-point): 28 s on 16 vCPUs (AMD EPYC).", "Our DFT code, r²SCAN single point with band energies (12 atoms, 5×5×5 k-mesh, bands at 4 k-points): 8 s on 4 vCPUs (AMD EPYC).", "Our DFT code, r²SCAN DFPT Γ-point phonons, permittivity and Born charges with their ground state (12 atoms, 5×5×5 k-mesh, further k-points of its own for the field's response): 1.8 min on 4 vCPUs (Intel Xeon Platinum 8488C).", "pydefect, finite-size charge corrections, 17 runs: 2 to 3 s each on 4 vCPUs, summing to 36 s.", "Our DFT code, r²SCAN single point with band energies (12 atoms, 5×5×5 k-mesh, bands at 16 k-points): 10 s on 4 vCPUs (Intel Xeon).", "Its runs, timed or not, include those on the perfect crystal, and any on an element, but not those behind its hull of competing phases."]}}